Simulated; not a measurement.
{"formula": "Y3ScGa2", "space_group": "Ibam", "property": "a calculation that gave no result", "of": {"calculation": "the spins' linear response", "settings": {"transition": "Curie", "functional": "r2SCAN"}}, "method": {"name": "the spins' linear response, for the crystal as relaxed in r²SCAN", "program": "dft"}, "notes": ["The remaining notes are on the crystal's structure and ground state.", "r²SCAN can give a metal moments that are too large, or that the real one lacks, and can choose the wrong order."], "structure": {"cell": {"a": 6.253, "b": 15.656, "c": 6.23}, "sites": [["Y", "4a", 0, 0, 0.25], ["Y", "8j", 0.2414, 0.3193, 0], ["Sc", "4b", 0.5, 0, 0.25], ["Ga", "8j", 0.2404, 0.6279, 0]], "relaxed_in": "r²SCAN", "starting_structure": "a calculated one from the Alexandria database"}, "ground_state": {"method": "r²SCAN", "program": "dft", "energy_above_hull_meV_per_atom": 64, "magnetic_order": "ferromagnetic"}, "notes_on_the_results": {"notes": ["The calculation in r²SCAN gave no ordering temperature. The response couldn't be completed, as happens where a moment dies on the finer mesh or the state is unstable, so there are no values."]}, "run_times": {"this_calculation": ["r²SCAN single point (12 atoms, 72 k-points, spin-polarised, light settings): 21 s on 4 vCPUs (Intel Xeon).", "r²SCAN single point with exchange couplings, stopped by an error (12 atoms, 384 k-points, spin-polarised): 2.1 min on 16 vCPUs (AMD EPYC).", "Together these used 35 vCPU-minutes."]}}